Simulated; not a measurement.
{"formula": "Sn6As2TeS3", "space_group": "C2/m", "property": "optical response and colour of a metal", "method": {"name": "r²SCAN+rVV10", "program": "dft", "known_error": "In our tests on 21 metals, its reflectance near 633 nm missed the measured one by 4 percentage points in the median, but by 19 to 28 in copper, TiN and AuAl₂, and in an earlier test by 38 in VN."}, "notes": ["The spectrum is that of independent particles, without local fields or spin–orbit coupling. The free electrons' damping isn't calculated, but taken as 0.1 eV. The transitions between bands are smeared by 0.1 eV, and their lifetimes, which would smooth peaks and dips, are left out.", "A reflectance is a flat surface's at normal incidence, and the colour is that of its mirror reflection in daylight. They and ε are means over polarisations. The film is free-standing and has that mean ε, and the sunlight is AM1.5G. The sphere is far smaller than the wavelength, and a value for a range is a mean over photon energy.", "The lowest plasmon is taken as the first energy at which ε₁ rises through zero with an ε₂ under 2, or under 5 if that zero is sharp. The strongest peak of energy loss can lie far higher. Over 8 eV ε₁ often grazes zero, so the plasmon can be many eV wide, and another zero could have counted. Its energy hasn't been tested against measurement."], "caution": "The crystal's structure or ground state is in some doubt; see the notes after the results.", "values": {"unscreened_plasma_energy_of_free_electrons_eV": 3.23, "least_unscreened_plasma_energy_over_polarisations_eV": 2.64, "polarisation_of_plasmon_and_onset": "in the direction in which the crystal conducts best", "lowest_plasmon_eV": 16.11, "interband_onset_eV": null, "reflectance_percent": {"450 nm": 57, "550 nm": 57, "633 nm": 59, "650 nm": 59}, "permittivity_at_633_nm": {"ε1": 4.6, "ε2": 31}, "interband_ε2": {"0.5 eV": 31, "0.75 eV": 25, "1 eV": 19, "1.25 eV": 22, "1.5 eV": 28, "2 eV": 30, "3 eV": 21, "5 eV": 5.6}, "colour_CIELAB": {"L*": 80, "a*": 1, "b*": 1, "C*": 1}, "sunlight_absorbed_by_an_opaque_piece_percent": 44, "daylight_through_a_10_nm_film_percent": 16, "width_of_hyperbolic_range_eV": 0.0, "absorption_of_a_small_sphere_in_water_um2_per_um3": {"400 to 700 nm": 11, "700 to 1350 nm": 3.5}, "mean_interband_ε2_from_800_to_2500_nm": 24}, "structure": {"cell": {"a": 17.464, "b": 4.062, "c": 8.574, "beta": 97.46}, "sites": [["Sn", "4i", 0.165, 0, 0.568], ["Sn", "4i", 0.1912, 0, 0.0972], ["Sn", "4i", 0.4928, 0, 0.7331], ["As", "4i", 0.3255, 0, 0.689], ["Te", "2a", 0, 0, 0], ["S", "2c", 0, 0, 0.5], ["S", "4i", 0.353, 0, 0.2359]], "relaxed_in": "r²SCAN+rVV10", "starting_structure": "a calculated one from the Alexandria database"}, "ground_state": {"method": "r²SCAN+rVV10", "program": "dft", "energy_above_hull_meV_per_atom": 89, "magnetic_order": "none"}, "notes_on_the_results": {"notes": ["The free electrons' plasma energy is 3.23 eV (3.8 perpendicular to the bc plane, 3.1 along b and 2.6 along c). The plasmon is given for light polarised in the direction in which the crystal conducts best. That polarisation's ε₁ first rises through zero at 1.01 eV, but with an ε₂ of 22 that is too damped to count as a plasmon. The lowest zero that is sharp, or has little loss, is the plasmon at 16.11 eV.", "Up to 8 eV, the mean ε₂ of the transitions between bands has a local peak of 33 at 1.8 eV. For light polarised in the direction in which the crystal conducts best, the ε₂ of the transitions between bands is already over 1 at 0.3 eV, the lowest energy that is looked at, so no onset is given. A clear window, in which it stays under 1 just above the plasmon, is looked for only where the plasmon lies under 5 eV.", "The absorption of a small sphere of it in water has no strong, clear peak between 0.5 and 5 eV, but rises to 92 μm² per μm³ by 5 eV. The sphere's plasmon needs ε₁ near −3.5 and a small ε₂.", "From 2.13 eV to 2.89 eV, ε₁ is negative for one polarisation and positive for another, and that is the widest of several such stretches. But to count as hyperbolic it has to be larger in size than ε₂ in both, and no such range is 0.05 eV wide. Within that stretch it comes nearest at 2.57 eV, where ε is −3.7 + 22i perpendicular to the bc plane and 4.0 + 24i along c.", "The remaining notes are on the crystal's structure and ground state.", "The crystal's relaxation moved far from the starting structure."]}, "run_times": {"this_property": ["r²SCAN+rVV10 single point with independent-particle optics (12 atoms, 192 k-points, 96-point k-mesh for the optics, 159 bands, k·p interpolation between the k-points): 43 s on 16 vCPUs (AMD EPYC)."]}}